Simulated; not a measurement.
{"formula": "Ca3C3Cl2", "space_group": "Cmcm", "property": "electric field gradients and quadrupole couplings", "method": {"name": "r²SCAN", "program": "dft", "known_error": "In our tests on 74 crystals, 83 quadrupole couplings of various elements lay typically 10% from the measured ones, and within 25% four times in five, though small ones can be far off."}, "notes": ["The gradients are for atoms at rest. Vzz is the tensor's principal value of largest size. A coupling is the size of eQVzz/h, for the isotope's tabulated quadrupole moment Q (Stone, IAEA, INDC(NDS)-0833, 2021). A site's number counts its element's sites in the structure's order.", "The remaining notes are on the crystal's structure and ground state.", "The gap in r²SCAN is typically 20 to 30% too narrow, by our tests."], "caution": "Some of these results are doubtful; see the notes after them.", "structure": {"cell": {"a": 3.835, "b": 13.404, "c": 11.508}, "sites": [["Ca", "4c", 0, 0.1215, 0.25], ["Ca", "8f", 0, 0.3438, 0.0611], ["C", "4c", 0, 0.7428, 0.25], ["C", "8f", 0, 0.2671, 0.6353], ["Cl", "4a", 0, 0, 0], ["Cl", "4c", 0, 0.4709, 0.25]], "relaxed_in": "r²SCAN", "starting_structure": "a calculated one from the Materials Project"}, "values": {"sites": {"Ca1": {"Vzz_1e21_V_per_m2": -1.79, "asymmetry": 0.66, "isotope": "43Ca", "quadrupole_coupling_size_MHz": 1.76, "highest_NQR_line_MHz": 0.36}, "Ca2": {"Vzz_1e21_V_per_m2": -1.64, "asymmetry": 0.82, "isotope": "43Ca", "quadrupole_coupling_size_MHz": 1.62, "highest_NQR_line_MHz": 0.322}, "C1": {"Vzz_1e21_V_per_m2": -4.54, "asymmetry": 0.03}, "C2": {"Vzz_1e21_V_per_m2": -1.63, "asymmetry": 0.03}, "Cl1": {"Vzz_1e21_V_per_m2": 3.28, "asymmetry": 0.86, "Vzz_axis": "at 47° to its shortest bond (to Ca)", "isotope": "35Cl", "quadrupole_coupling_size_MHz": 6.47, "highest_NQR_line_MHz": 3.62}, "Cl2": {"Vzz_1e21_V_per_m2": 2.44, "asymmetry": 0.27, "Vzz_axis": "along b", "isotope": "35Cl", "quadrupole_coupling_size_MHz": 4.82, "highest_NQR_line_MHz": 2.44}}}, "ground_state": {"method": "r²SCAN", "program": "dft", "energy_above_hull_meV_per_atom": 0, "magnetic_order": "none"}, "notes_on_the_results": {"notes": ["By Löwdin's projections, Cl1's p orbital along the axis of Vzz holds 1.81 electrons, and the two across it 1.86 each on average; Cl2's p orbital along the axis of Vzz holds 1.82 electrons, and the two across it 1.85 each on average. These counts move charge from anions to cations, so they compare only between sites with like neighbours, and to about 0.03 electron. In our tests an imbalance of under 0.2 electron followed the gradient poorly.", "Where the asymmetry is near 1, Vzz's sign and axis say little."]}, "run_times": {"this_property": ["r²SCAN single point with electric field gradients (16 atoms, 180 k-points): 15 s on 4 vCPUs (AMD EPYC).", "r²SCAN single point (16 atoms, 180 k-points): 22 s on 4 vCPUs (AMD EPYC).", "Together these used 2.5 vCPU-minutes."]}}